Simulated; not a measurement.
{"series": "Core levels after adsorption of NH3 on bare silicides and aluminides", "what_changes": "the compound", "about": "These values are gathered from the members' own records, and the series may have further members that aren't given here. A pair of members is compared in the methods that have both. The methods disagree on it if two put it in opposite orders, each by more than any stated margin, and it's otherwise too close to tell if one is within that margin. Signs are counted likewise. A percentage is null where the mean size is within the margin. Agreement between methods doesn't show that they're right.", "quantities": [{"quantity": "N 1s binding energy from the Fermi level, in eV", "methods_and_checks": ["Plane-wave PAW DFT in VASP 6.6.1, as the difference of total energies with and without a core hole, corrected on a surface for the hole's periodic images. Each functional takes the same structure, which r²SCAN+rVV10 in our DFT code relaxed, mostly from a learned potential's proposal. Each element's binding energies are tied to one measured line, so the functionals' agreement on their size shows little, and it's their changes between members that test them. The runs have a frozen core, and on our test molecules r²SCAN's 2p shifts of Al, Si, P and S were on average 6 to 7% larger than all-electron PySCF's, by up to 0.6 eV, and some metals' were off by as large a share or more. A small shift whose initial- and final-state parts nearly cancel can be off by a larger one. A member with unlike atoms of an element gives the sort that its note names. Unless the quantity names an element, that atom can be of another element from one member to the next, as the one that binds comes first. Outside metals each face has its own zero, its vacuum level, so a change of binding energy between faces includes that of their potentials, and spectra wouldn't show it as it stands. Members can differ in their site and coverage, and their own records have the known errors."], "members": [{"member": "bare C54-TiSi₂(001)", "note": "1s of N in NH3, bonded to 3 H, and to Ti of the surface; its sort is unchecked against measurements", "r²SCAN": 400.78, "RPBE": 400.63, "PBEsol": 400.62}, {"member": "bare CoSi₂(111), ending in a Si–Co–Si trilayer", "note": "1s of N in NH3, bonded to 3 H, and to Si of the surface; its sort is unchecked against measurements", "r²SCAN": 401.28, "RPBE": 401.21, "PBEsol": 401.17}, {"member": "bare NiSi(010), in the setting Pnma, whose b is the shortest axis", "note": "1s of N in NH3, bonded to 3 H, and to Si of the surface; its sort is unchecked against measurements", "r²SCAN": 401.23, "RPBE": 401.13, "PBEsol": 401.09}, {"member": "bare NiAl(110)", "note": "1s of N in NH3, bonded to 3 H, and to Al of the surface; its sort is unchecked against measurements", "r²SCAN": 400.62, "RPBE": 400.55, "PBEsol": 400.52}, {"member": "bare RuAl(110)", "note": "1s of N in NH3, bonded to 3 H, and to Ru of the surface; its sort is unchecked against measurements", "r²SCAN": 400.24, "RPBE": 400.2, "PBEsol": 400.2}], "agreement": {"margin": 0.1, "all methods": {"on_each_member's_sign": {"agree": 5, "disagree": 0}, "on_each_pair's_order": {"agree": 8, "disagree": 0, "too_close_to_tell": 2}}, "RPBE against r²SCAN": {"on_each_member's_sign": {"agree": 5, "disagree": 0}, "on_each_pair's_order": {"agree": 8, "disagree": 0, "too_close_to_tell": 2}, "mean_difference": -0.086, "mean_absolute_difference_as_percent_of_the_mean_size": 0.0, "mean_absolute_difference_in_changes_between_members_as_percent_of_their_mean_size": 9.3}, "PBEsol against r²SCAN": {"on_each_member's_sign": {"agree": 5, "disagree": 0}, "on_each_pair's_order": {"agree": 8, "disagree": 0, "too_close_to_tell": 2}, "mean_difference": -0.11, "mean_absolute_difference_as_percent_of_the_mean_size": 0.0, "mean_absolute_difference_in_changes_between_members_as_percent_of_their_mean_size": 10.4}}}, {"quantity": "shift from free NH3's N bonded to 3 H, in eV", "methods_and_checks": ["Plane-wave PAW DFT in VASP 6.6.1, as the difference of total energies with and without a core hole, corrected on a surface for the hole's periodic images. Each functional takes the same structure, which r²SCAN+rVV10 in our DFT code relaxed, mostly from a learned potential's proposal. Each element's binding energies are tied to one measured line, so the functionals' agreement on their size shows little, and it's their changes between members that test them. The runs have a frozen core, and on our test molecules r²SCAN's 2p shifts of Al, Si, P and S were on average 6 to 7% larger than all-electron PySCF's, by up to 0.6 eV, and some metals' were off by as large a share or more. A small shift whose initial- and final-state parts nearly cancel can be off by a larger one. A member with unlike atoms of an element gives the sort that its note names. Unless the quantity names an element, that atom can be of another element from one member to the next, as the one that binds comes first. Outside metals each face has its own zero, its vacuum level, so a change of binding energy between faces includes that of their potentials, and spectra wouldn't show it as it stands. Members can differ in their site and coverage, and their own records have the known errors."], "members": [{"member": "bare C54-TiSi₂(001)", "note": "1s of N in NH3, bonded to 3 H, and to Ti of the surface; counted from free NH3's N bonded to 3 H; its sort is unchecked against measurements", "r²SCAN": -0.97, "RPBE": -1.23, "PBEsol": -1.06}, {"member": "bare CoSi₂(111), ending in a Si–Co–Si trilayer", "note": "1s of N in NH3, bonded to 3 H, and to Si of the surface; counted from free NH3's N bonded to 3 H; its sort is unchecked against measurements", "r²SCAN": 1.05, "RPBE": 0.75, "PBEsol": 0.85}, {"member": "bare NiSi(010), in the setting Pnma, whose b is the shortest axis", "note": "1s of N in NH3, bonded to 3 H, and to Si of the surface; counted from free NH3's N bonded to 3 H; its sort is unchecked against measurements", "r²SCAN": 0.43, "RPBE": 0.15, "PBEsol": 0.3}, {"member": "bare NiAl(110)", "note": "1s of N in NH3, bonded to 3 H, and to Al of the surface; counted from free NH3's N bonded to 3 H; its sort is unchecked against measurements", "r²SCAN": -0.07, "RPBE": -0.35, "PBEsol": -0.19}, {"member": "bare RuAl(110)", "note": "1s of N in NH3, bonded to 3 H, and to Ru of the surface; counted from free NH3's N bonded to 3 H; its sort is unchecked against measurements", "r²SCAN": -0.53, "RPBE": -0.74, "PBEsol": -0.52}], "agreement": {"margin": 0.1, "all methods": {"on_each_member's_sign": {"agree": 4, "disagree": 0, "too_close_to_tell": 1}, "on_each_pair's_order": {"agree": 10, "disagree": 0}}, "RPBE against r²SCAN": {"on_each_member's_sign": {"agree": 4, "disagree": 0, "too_close_to_tell": 1}, "on_each_pair's_order": {"agree": 10, "disagree": 0}, "mean_difference": -0.266, "mean_absolute_difference_as_percent_of_the_mean_size": 43.6, "mean_absolute_difference_in_changes_between_members_as_percent_of_their_mean_size": 4.0}, "PBEsol against r²SCAN": {"on_each_member's_sign": {"agree": 4, "disagree": 0, "too_close_to_tell": 1}, "on_each_pair's_order": {"agree": 10, "disagree": 0}, "mean_difference": -0.106, "mean_absolute_difference_as_percent_of_the_mean_size": 18.0, "mean_absolute_difference_in_changes_between_members_as_percent_of_their_mean_size": 9.2}}}, {"quantity": "shift from the substrate's own line, of a surface atom that the species has changed, in eV", "methods_and_checks": ["Plane-wave PAW DFT in VASP 6.6.1, as the difference of total energies with and without a core hole, corrected on a surface for the hole's periodic images. Each functional takes the same structure, which r²SCAN+rVV10 in our DFT code relaxed, mostly from a learned potential's proposal. Each element's binding energies are tied to one measured line, so the functionals' agreement on their size shows little, and it's their changes between members that test them. The runs have a frozen core, and on our test molecules r²SCAN's 2p shifts of Al, Si, P and S were on average 6 to 7% larger than all-electron PySCF's, by up to 0.6 eV, and some metals' were off by as large a share or more. A small shift whose initial- and final-state parts nearly cancel can be off by a larger one. A member with unlike atoms of an element gives the sort that its note names. Unless the quantity names an element, that atom can be of another element from one member to the next, as the one that binds comes first. Outside metals each face has its own zero, its vacuum level, so a change of binding energy between faces includes that of their potentials, and spectra wouldn't show it as it stands. Members can differ in their site and coverage, and their own records have the known errors."], "members": [{"member": "bare C54-TiSi₂(001)", "note": "2p3/2 of surface Ti bonded to 8 Si, and to N of the species; its sort is unchecked against measurements", "r²SCAN": 0.66, "RPBE": 0.6, "PBEsol": 0.6}, {"member": "bare CoSi₂(111), ending in a Si–Co–Si trilayer", "note": "2p3/2 of surface Si bonded to 3 Co and 3 Si, and to N of the species; its sort is unchecked against measurements", "r²SCAN": 0.19, "RPBE": 0.15, "PBEsol": 0.16}, {"member": "bare NiSi(010), in the setting Pnma, whose b is the shortest axis", "note": "2p3/2 of surface Si bonded to 4 Ni and Si, and to N of the species; its sort is unchecked against measurements", "r²SCAN": 0.34, "RPBE": 0.29, "PBEsol": 0.3}, {"member": "bare NiAl(110)", "note": "2p3/2 of surface Al bonded to 6 Ni and 2 Al, and to N of the species; its sort is unchecked against measurements", "r²SCAN": 0.37, "RPBE": 0.36, "PBEsol": 0.37}, {"member": "bare RuAl(110)", "note": "3d5/2 of surface Ru bonded to 6 Al and 4 Ru, and to N of the species; its sort is unchecked against measurements", "r²SCAN": 0.22, "RPBE": 0.2, "PBEsol": 0.21}], "agreement": {"margin": 0.1, "all methods": {"on_each_member's_sign": {"agree": 5, "disagree": 0}, "on_each_pair's_order": {"agree": 7, "disagree": 0, "too_close_to_tell": 3}}, "RPBE against r²SCAN": {"on_each_member's_sign": {"agree": 5, "disagree": 0}, "on_each_pair's_order": {"agree": 7, "disagree": 0, "too_close_to_tell": 3}, "mean_difference": -0.036, "mean_absolute_difference_as_percent_of_the_mean_size": 10.1, "mean_absolute_difference_in_changes_between_members_as_percent_of_their_mean_size": 11.9}, "PBEsol against r²SCAN": {"on_each_member's_sign": {"agree": 5, "disagree": 0}, "on_each_pair's_order": {"agree": 7, "disagree": 0, "too_close_to_tell": 3}, "mean_difference": -0.028, "mean_absolute_difference_as_percent_of_the_mean_size": 7.9, "mean_absolute_difference_in_changes_between_members_as_percent_of_their_mean_size": 13.8}}}]}